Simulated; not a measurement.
{"formula": "Na3Li3Cr2F12", "space_group": "Ia-3d", "property": "electric field gradients and quadrupole couplings", "method": {"name": "r²SCAN+U (U = 1 eV on Cr)", "program": "dft", "known_error": "In our tests on 74 crystals, none a known magnet or with a U, 83 quadrupole couplings lay typically 10% from the measured ones, but small ones can be far off, and in four salts with nearly degenerate d orbitals Fe's Mössbauer splittings were mostly 1.6 to 3 times too large."}, "notes": ["The gradients are for atoms at rest. Vzz is the tensor's principal value of largest size. A coupling is the size of eQVzz/h, for the isotope's tabulated quadrupole moment Q (Stone, IAEA, INDC(NDS)-0833, 2021).", "The gradients are those of the magnetic state, whose order, uneven filling of the orbitals or slight distortion can give a site a gradient or an asymmetry that the structure's symmetry forbids. Where it makes a site's atoms differ, the largest is given. An NQR line leaves out the hyperfine field of that order, which would split it.", "The remaining notes are on the crystal's structure and ground state.", "In our tests on five chlorides and bromides, the gap in r²SCAN with a U was up to 1.5 eV too narrow. We have tested no fluoride, whose gap may be several eV too narrow.", "r²SCAN+U can choose the wrong magnetic order, or give one to a crystal that really has none."], "caution": "Some of these results are doubtful; see the notes after them.", "structure": {"cell": {"a": 12.245}, "sites": [["Na", "24c", 0.125, 0, 0.25], ["Li", "24d", 0.375, 0, 0.25], ["Cr", "16a", 0, 0, 0], ["F", "96h", 0.03, 0.0496, 0.6453]], "relaxed_in": "r²SCAN+U (U = 1 eV on Cr)", "starting_structure": "a calculated one from the Materials Project"}, "values": {"sites": {"Na": {"Vzz_1e21_V_per_m2": -0.35, "asymmetry": 0.9, "Vzz_axis": "along ⟨100⟩", "isotope": "23Na", "quadrupole_coupling_size_MHz": 0.874, "highest_NQR_line_MHz": 0.492}, "Li": {"Vzz_1e21_V_per_m2": -0.02, "asymmetry": 0.0, "isotope": "7Li", "quadrupole_coupling_size_MHz": 0.019, "highest_NQR_line_MHz": 0.01}, "Cr": {"Vzz_1e21_V_per_m2": -0.73, "asymmetry": 0.0, "isotope": "53Cr", "quadrupole_coupling_size_MHz": 2.65, "highest_NQR_line_MHz": 1.33}, "F": {"Vzz_1e21_V_per_m2": 7.5, "asymmetry": 0.11}}}, "ground_state": {"method": "r²SCAN+U", "program": "dft", "energy_above_hull_meV_per_atom": 0, "magnetic_order": "ferromagnetic", "kind_of_order_is_decided_in_this_method": false}, "notes_on_the_results": {"notes": ["Where the asymmetry is near 1, Vzz's sign and axis say little.", "The remaining notes are on the crystal's structure and ground state.", "The magnetic order is undecided, since the lowest states are too close to rank with confidence.", "The gap depends on the order: in r²SCAN+U and on the same k-points, another state, with opposed spins and no net moment, has a gap that is 0.12 eV wider."]}, "run_times": {"this_property": ["r²SCAN+U single point with electric field gradients (80 atoms, 4×4×4 k-mesh, spin-polarised): 50 s on 16 vCPUs (AMD EPYC)."]}}